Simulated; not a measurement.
{"series": "A film of a polar (Pca2₁) fluorite-type crystal (111), 6 cation planes thick, at the polar bulk's lattice, between Si-ended NiSi₂(111) electrodes", "what_changes": "the film", "about": "These values are gathered from the members' own records, and the series may have further members that aren't given here. A pair of members is compared in the methods that have both. The methods disagree on it if two put it in opposite orders, each by more than any stated margin, and it's otherwise too close to tell if one is within that margin. Signs are counted likewise. A percentage is null where the mean size is within the margin. Agreement between methods doesn't show that they're right.", "quantities": [{"quantity": "the electron barrier at the top electrode, with the polarisation pointing towards it, with HSE06's band edges, in eV", "methods_and_checks": ["Each is a shorted, periodic stack at 0 K, relaxed in r²SCAN+rVV10 in VASP from one domain, with interfaces that the learned potential PET-MAD proposed. The other methods are single points on that structure. The electrodes are strained onto the film, by amounts and in cells that can differ between members. An alloy is one ordered arrangement. A stack with an electrode of pure Fe, Co or Ni has collinear spin, and any other has no spin, even if it's magnetic. A barrier is the distance from the Fermi level to the film's band edge, extrapolated to its outermost cations along the straight line of the electrostatic potential at its middle's atoms, whose slope is the field. In a polar (001) fluorite that line is fitted with a tail from each face, which falls to 31% a plane, so its field is the one that the middle would have without the faces' distortions. The values with HSE06's edges are r²SCAN+rVV10's, moved by HSE06's shift of the edge in the film's bulk, so for one bulk their changes are r²SCAN+rVV10's own. These ideal interfaces miss our marks against measured ones, which are rough, oxidised and full of defects. Our 52 barriers with HSE06's edges are a mean of 0.6 eV (28%) off, counting three that we couldn't calculate as wholly wrong, and their changes between electrodes 0.47 eV (94%), with 71% of signs right. In GaN the Fermi level always came out too near the valence band, by up to 1.2 eV. In our own tests, HSE06 in the whole stack differed from its edges alone by a mean of 0.15 eV, and by up to 0.7 (25%). An electrode twice as thick moved two stacks' barriers by up to 0.07 eV (3%), and Quantum ESPRESSO matched VASP's PBEsol barriers to a mean of 0.01 eV (under 1%). Faces of nearly the same energy can have very different barriers, and the search can miss a lower one. Between HfO₂, Hf₀.₅Zr₀.₅O₂ and ZrO₂ on one electrode, beyond the usual shift between those films, 30% of the barriers differed by over 0.25 eV (14% of their mean), and the worst by 2.5 eV, which can reverse the change on switching. So such a difference may come from the face that was found, and not from the film or electrode."], "members": [{"member": "HfO₂", "note": "Its cell has 45 Å², with an electrode strained by up to 7%. The film is reconstructed at the face that the polarisation points away from, which can move a barrier by several tenths of an eV.", "HSE06's edges on r²SCAN+rVV10's line-up": 2.17}, {"member": "ZrO₂", "note": "Its cell has 46 Å², with an electrode strained by up to 6%. The film is reconstructed at the face that the polarisation points away from, which can move a barrier by several tenths of an eV.", "HSE06's edges on r²SCAN+rVV10's line-up": 1.67}]}, {"quantity": "the electron barrier at the top electrode, with the polarisation pointing towards it, in eV", "methods_and_checks": ["Each is a shorted, periodic stack at 0 K, relaxed in r²SCAN+rVV10 in VASP from one domain, with interfaces that the learned potential PET-MAD proposed. The other methods are single points on that structure. The electrodes are strained onto the film, by amounts and in cells that can differ between members. An alloy is one ordered arrangement. A stack with an electrode of pure Fe, Co or Ni has collinear spin, and any other has no spin, even if it's magnetic. A barrier is the distance from the Fermi level to the film's band edge, extrapolated to its outermost cations along the straight line of the electrostatic potential at its middle's atoms, whose slope is the field. In a polar (001) fluorite that line is fitted with a tail from each face, which falls to 31% a plane, so its field is the one that the middle would have without the faces' distortions. These ideal interfaces miss our marks against measured ones, which are rough, oxidised and full of defects. Our 52 barriers with HSE06's edges are a mean of 0.6 eV (28%) off, counting three that we couldn't calculate as wholly wrong, and their changes between electrodes 0.47 eV (94%), with 71% of signs right. In GaN the Fermi level always came out too near the valence band, by up to 1.2 eV. In our own tests, HSE06 in the whole stack differed from its edges alone by a mean of 0.15 eV, and by up to 0.7 (25%). An electrode twice as thick moved two stacks' barriers by up to 0.07 eV (3%), and Quantum ESPRESSO matched VASP's PBEsol barriers to a mean of 0.01 eV (under 1%). Faces of nearly the same energy can have very different barriers, and the search can miss a lower one. Between HfO₂, Hf₀.₅Zr₀.₅O₂ and ZrO₂ on one electrode, beyond the usual shift between those films, 30% of the barriers differed by over 0.25 eV (14% of their mean), and the worst by 2.5 eV, which can reverse the change on switching. So such a difference may come from the face that was found, and not from the film or electrode."], "members": [{"member": "HfO₂", "note": "Its cell has 45 Å², with an electrode strained by up to 7%. The film is reconstructed at the face that the polarisation points away from, which can move a barrier by several tenths of an eV.", "r²SCAN+rVV10": 1.74, "PBEsol": 1.46, "LDA": 1.36, "RPBE": 1.6}, {"member": "ZrO₂", "note": "Its cell has 46 Å², with an electrode strained by up to 6%. The film is reconstructed at the face that the polarisation points away from, which can move a barrier by several tenths of an eV.", "r²SCAN+rVV10": 1.26, "PBEsol": 1.02, "LDA": 0.97, "RPBE": 1.09}], "agreement": {"margin": 0.05, "all methods": {"on_each_member's_sign": {"agree": 2, "disagree": 0}, "on_each_pair's_order": {"agree": 1, "disagree": 0}}, "PBEsol against r²SCAN+rVV10": {"on_each_member's_sign": {"agree": 2, "disagree": 0}, "on_each_pair's_order": {"agree": 1, "disagree": 0}, "mean_difference": -0.26, "mean_absolute_difference_as_percent_of_the_mean_size": 17.3, "mean_absolute_difference_in_changes_between_members_as_percent_of_their_mean_size": 8.3}, "LDA against r²SCAN+rVV10": {"on_each_member's_sign": {"agree": 2, "disagree": 0}, "on_each_pair's_order": {"agree": 1, "disagree": 0}, "mean_difference": -0.335, "mean_absolute_difference_as_percent_of_the_mean_size": 22.3, "mean_absolute_difference_in_changes_between_members_as_percent_of_their_mean_size": 18.7}, "RPBE against r²SCAN+rVV10": {"on_each_member's_sign": {"agree": 2, "disagree": 0}, "on_each_pair's_order": {"agree": 1, "disagree": 0}, "mean_difference": -0.155, "mean_absolute_difference_as_percent_of_the_mean_size": 10.3, "mean_absolute_difference_in_changes_between_members_as_percent_of_their_mean_size": 6.3}}}, {"quantity": "the electron barrier at the top electrode, with the polarisation pointing away from it, with HSE06's band edges, in eV", "methods_and_checks": ["Each is a shorted, periodic stack at 0 K, relaxed in r²SCAN+rVV10 in VASP from one domain, with interfaces that the learned potential PET-MAD proposed. The other methods are single points on that structure. The electrodes are strained onto the film, by amounts and in cells that can differ between members. An alloy is one ordered arrangement. A stack with an electrode of pure Fe, Co or Ni has collinear spin, and any other has no spin, even if it's magnetic. A barrier is the distance from the Fermi level to the film's band edge, extrapolated to its outermost cations along the straight line of the electrostatic potential at its middle's atoms, whose slope is the field. In a polar (001) fluorite that line is fitted with a tail from each face, which falls to 31% a plane, so its field is the one that the middle would have without the faces' distortions. The values with HSE06's edges are r²SCAN+rVV10's, moved by HSE06's shift of the edge in the film's bulk, so for one bulk their changes are r²SCAN+rVV10's own. These ideal interfaces miss our marks against measured ones, which are rough, oxidised and full of defects. Our 52 barriers with HSE06's edges are a mean of 0.6 eV (28%) off, counting three that we couldn't calculate as wholly wrong, and their changes between electrodes 0.47 eV (94%), with 71% of signs right. In GaN the Fermi level always came out too near the valence band, by up to 1.2 eV. In our own tests, HSE06 in the whole stack differed from its edges alone by a mean of 0.15 eV, and by up to 0.7 (25%). An electrode twice as thick moved two stacks' barriers by up to 0.07 eV (3%), and Quantum ESPRESSO matched VASP's PBEsol barriers to a mean of 0.01 eV (under 1%). Faces of nearly the same energy can have very different barriers, and the search can miss a lower one. Between HfO₂, Hf₀.₅Zr₀.₅O₂ and ZrO₂ on one electrode, beyond the usual shift between those films, 30% of the barriers differed by over 0.25 eV (14% of their mean), and the worst by 2.5 eV, which can reverse the change on switching. So such a difference may come from the face that was found, and not from the film or electrode."], "members": [{"member": "HfO₂", "note": "Its cell has 45 Å², with an electrode strained by up to 7%. The film is reconstructed at the face that the polarisation points away from, which can move a barrier by several tenths of an eV.", "HSE06's edges on r²SCAN+rVV10's line-up": 1.69}, {"member": "ZrO₂", "note": "Its cell has 46 Å², with an electrode strained by up to 6%. The film is reconstructed at the face that the polarisation points away from, which can move a barrier by several tenths of an eV.", "HSE06's edges on r²SCAN+rVV10's line-up": 1.27}]}, {"quantity": "the electron barrier at the top electrode, with the polarisation pointing away from it, in eV", "methods_and_checks": ["Each is a shorted, periodic stack at 0 K, relaxed in r²SCAN+rVV10 in VASP from one domain, with interfaces that the learned potential PET-MAD proposed. The other methods are single points on that structure. The electrodes are strained onto the film, by amounts and in cells that can differ between members. An alloy is one ordered arrangement. A stack with an electrode of pure Fe, Co or Ni has collinear spin, and any other has no spin, even if it's magnetic. A barrier is the distance from the Fermi level to the film's band edge, extrapolated to its outermost cations along the straight line of the electrostatic potential at its middle's atoms, whose slope is the field. In a polar (001) fluorite that line is fitted with a tail from each face, which falls to 31% a plane, so its field is the one that the middle would have without the faces' distortions. These ideal interfaces miss our marks against measured ones, which are rough, oxidised and full of defects. Our 52 barriers with HSE06's edges are a mean of 0.6 eV (28%) off, counting three that we couldn't calculate as wholly wrong, and their changes between electrodes 0.47 eV (94%), with 71% of signs right. In GaN the Fermi level always came out too near the valence band, by up to 1.2 eV. In our own tests, HSE06 in the whole stack differed from its edges alone by a mean of 0.15 eV, and by up to 0.7 (25%). An electrode twice as thick moved two stacks' barriers by up to 0.07 eV (3%), and Quantum ESPRESSO matched VASP's PBEsol barriers to a mean of 0.01 eV (under 1%). Faces of nearly the same energy can have very different barriers, and the search can miss a lower one. Between HfO₂, Hf₀.₅Zr₀.₅O₂ and ZrO₂ on one electrode, beyond the usual shift between those films, 30% of the barriers differed by over 0.25 eV (14% of their mean), and the worst by 2.5 eV, which can reverse the change on switching. So such a difference may come from the face that was found, and not from the film or electrode."], "members": [{"member": "HfO₂", "note": "Its cell has 45 Å², with an electrode strained by up to 7%. The film is reconstructed at the face that the polarisation points away from, which can move a barrier by several tenths of an eV.", "r²SCAN+rVV10": 1.26, "PBEsol": 1.04, "LDA": 0.95, "RPBE": 1.17}, {"member": "ZrO₂", "note": "Its cell has 46 Å², with an electrode strained by up to 6%. The film is reconstructed at the face that the polarisation points away from, which can move a barrier by several tenths of an eV.", "r²SCAN+rVV10": 0.86, "PBEsol": 0.67, "LDA": 0.62, "RPBE": 0.72}], "agreement": {"margin": 0.05, "all methods": {"on_each_member's_sign": {"agree": 2, "disagree": 0}, "on_each_pair's_order": {"agree": 1, "disagree": 0}}, "PBEsol against r²SCAN+rVV10": {"on_each_member's_sign": {"agree": 2, "disagree": 0}, "on_each_pair's_order": {"agree": 1, "disagree": 0}, "mean_difference": -0.205, "mean_absolute_difference_as_percent_of_the_mean_size": 19.3, "mean_absolute_difference_in_changes_between_members_as_percent_of_their_mean_size": 7.5}, "LDA against r²SCAN+rVV10": {"on_each_member's_sign": {"agree": 2, "disagree": 0}, "on_each_pair's_order": {"agree": 1, "disagree": 0}, "mean_difference": -0.275, "mean_absolute_difference_as_percent_of_the_mean_size": 25.9, "mean_absolute_difference_in_changes_between_members_as_percent_of_their_mean_size": 17.5}, "RPBE against r²SCAN+rVV10": {"on_each_member's_sign": {"agree": 2, "disagree": 0}, "on_each_pair's_order": {"agree": 1, "disagree": 0}, "mean_difference": -0.115, "mean_absolute_difference_as_percent_of_the_mean_size": 10.8, "mean_absolute_difference_in_changes_between_members_as_percent_of_their_mean_size": 12.5}}}, {"quantity": "the upward polarisation in the film's middle, as a share of the bulk's at the same strain, after relaxing from the upward state", "methods_and_checks": ["Each is a shorted, periodic stack at 0 K, relaxed in r²SCAN+rVV10 in VASP from one domain, with interfaces that the learned potential PET-MAD proposed. The other methods are single points on that structure. The electrodes are strained onto the film, by amounts and in cells that can differ between members. An alloy is one ordered arrangement. A stack with an electrode of pure Fe, Co or Ni has collinear spin, and any other has no spin, even if it's magnetic. The barriers' changes on switching also miss our mark. Eight are a mean of 0.7 eV (130%) from measured ones, which is worse than guessing no change. SrRuO₃'s screening length on BaTiO₃ is 2.1 and 3.4 times two measured ones. An electrode twice as thick moved two stacks' changes by 0.05 eV (14 and 10%). Faces of nearly the same energy can have very different barriers, and the search can miss a lower one. Between HfO₂, Hf₀.₅Zr₀.₅O₂ and ZrO₂ on one electrode, beyond the usual shift between those films, 30% of the barriers differed by over 0.25 eV (14% of their mean), and the worst by 2.5 eV, which can reverse the change on switching. So such a difference may come from the face that was found, and not from the film or electrode."], "members": [{"member": "HfO₂", "note": "Its cell has 45 Å², with an electrode strained by up to 7%. The film is reconstructed at the face that the polarisation points away from, which can move a barrier by several tenths of an eV.", "r²SCAN+rVV10": 1.16}, {"member": "ZrO₂", "note": "Its cell has 46 Å², with an electrode strained by up to 6%. The film is reconstructed at the face that the polarisation points away from, which can move a barrier by several tenths of an eV.", "r²SCAN+rVV10": 1.17}]}, {"quantity": "the top electrode's electron barrier with the polarisation pointing away from it, less that with it pointing towards it, in eV", "methods_and_checks": ["Each is a shorted, periodic stack at 0 K, relaxed in r²SCAN+rVV10 in VASP from one domain, with interfaces that the learned potential PET-MAD proposed. The other methods are single points on that structure. The electrodes are strained onto the film, by amounts and in cells that can differ between members. An alloy is one ordered arrangement. A stack with an electrode of pure Fe, Co or Ni has collinear spin, and any other has no spin, even if it's magnetic. A barrier is the distance from the Fermi level to the film's band edge, extrapolated to its outermost cations along the straight line of the electrostatic potential at its middle's atoms, whose slope is the field. In a polar (001) fluorite that line is fitted with a tail from each face, which falls to 31% a plane, so its field is the one that the middle would have without the faces' distortions. A cubic electrode on a perovskite starts from one registry in both polarities, and otherwise each polarity has its own lowest interfaces. A change in their bonding can outweigh the imperfect screening, and reverse the sign. The barriers' changes on switching also miss our mark. Eight are a mean of 0.7 eV (130%) from measured ones, which is worse than guessing no change. SrRuO₃'s screening length on BaTiO₃ is 2.1 and 3.4 times two measured ones. An electrode twice as thick moved two stacks' changes by 0.05 eV (14 and 10%). Faces of nearly the same energy can have very different barriers, and the search can miss a lower one. Between HfO₂, Hf₀.₅Zr₀.₅O₂ and ZrO₂ on one electrode, beyond the usual shift between those films, 30% of the barriers differed by over 0.25 eV (14% of their mean), and the worst by 2.5 eV, which can reverse the change on switching. So such a difference may come from the face that was found, and not from the film or electrode."], "members": [{"member": "HfO₂", "note": "Its cell has 45 Å², with an electrode strained by up to 7%. The film is reconstructed at the face that the polarisation points away from, which can move a barrier by several tenths of an eV.", "r²SCAN+rVV10": -0.48, "PBEsol": -0.42, "LDA": -0.42, "RPBE": -0.43}, {"member": "ZrO₂", "note": "Its cell has 46 Å², with an electrode strained by up to 6%. The film is reconstructed at the face that the polarisation points away from, which can move a barrier by several tenths of an eV.", "r²SCAN+rVV10": -0.4, "PBEsol": -0.35, "LDA": -0.35, "RPBE": -0.36}], "agreement": {"margin": 0.05, "all methods": {"on_each_member's_sign": {"agree": 2, "disagree": 0}, "on_each_pair's_order": {"agree": 1, "disagree": 0}}, "PBEsol against r²SCAN+rVV10": {"on_each_member's_sign": {"agree": 2, "disagree": 0}, "on_each_pair's_order": {"agree": 1, "disagree": 0}, "mean_difference": 0.055, "mean_absolute_difference_as_percent_of_the_mean_size": 12.5, "mean_absolute_difference_in_changes_between_members_as_percent_of_their_mean_size": 12.5}, "LDA against r²SCAN+rVV10": {"on_each_member's_sign": {"agree": 2, "disagree": 0}, "on_each_pair's_order": {"agree": 1, "disagree": 0}, "mean_difference": 0.055, "mean_absolute_difference_as_percent_of_the_mean_size": 12.5, "mean_absolute_difference_in_changes_between_members_as_percent_of_their_mean_size": 12.5}, "RPBE against r²SCAN+rVV10": {"on_each_member's_sign": {"agree": 2, "disagree": 0}, "on_each_pair's_order": {"agree": 1, "disagree": 0}, "mean_difference": 0.045, "mean_absolute_difference_as_percent_of_the_mean_size": 10.2, "mean_absolute_difference_in_changes_between_members_as_percent_of_their_mean_size": 12.5}}}, {"quantity": "the top electrode's effective screening length, in Å", "methods_and_checks": ["Each is a shorted, periodic stack at 0 K, relaxed in r²SCAN+rVV10 in VASP from one domain, with interfaces that the learned potential PET-MAD proposed. The other methods are single points on that structure. The electrodes are strained onto the film, by amounts and in cells that can differ between members. An alloy is one ordered arrangement. A stack with an electrode of pure Fe, Co or Ni has collinear spin, and any other has no spin, even if it's magnetic. A barrier is the distance from the Fermi level to the film's band edge, extrapolated to its outermost cations along the straight line of the electrostatic potential at its middle's atoms, whose slope is the field. In a polar (001) fluorite that line is fitted with a tail from each face, which falls to 31% a plane, so its field is the one that the middle would have without the faces' distortions. The effective screening length is ε₀ times the barrier's change on switching, over the displacement field's. A cubic electrode on a perovskite starts from one registry in both polarities, and otherwise each polarity has its own lowest interfaces. A change in their bonding can outweigh the imperfect screening, and reverse the sign. The barriers' changes on switching also miss our mark. Eight are a mean of 0.7 eV (130%) from measured ones, which is worse than guessing no change. SrRuO₃'s screening length on BaTiO₃ is 2.1 and 3.4 times two measured ones. An electrode twice as thick moved two stacks' changes by 0.05 eV (14 and 10%). Faces of nearly the same energy can have very different barriers, and the search can miss a lower one. Between HfO₂, Hf₀.₅Zr₀.₅O₂ and ZrO₂ on one electrode, beyond the usual shift between those films, 30% of the barriers differed by over 0.25 eV (14% of their mean), and the worst by 2.5 eV, which can reverse the change on switching. So such a difference may come from the face that was found, and not from the film or electrode."], "members": [{"member": "HfO₂", "note": "Its cell has 45 Å², with an electrode strained by up to 7%. The film is reconstructed at the face that the polarisation points away from, which can move a barrier by several tenths of an eV.", "r²SCAN+rVV10": -0.055}, {"member": "ZrO₂", "note": "Its cell has 46 Å², with an electrode strained by up to 6%. The film is reconstructed at the face that the polarisation points away from, which can move a barrier by several tenths of an eV.", "r²SCAN+rVV10": -0.047}]}, {"quantity": "the field along the polarisation, in MV/cm", "methods_and_checks": ["Each is a shorted, periodic stack at 0 K, relaxed in r²SCAN+rVV10 in VASP from one domain, with interfaces that the learned potential PET-MAD proposed. The other methods are single points on that structure. The electrodes are strained onto the film, by amounts and in cells that can differ between members. An alloy is one ordered arrangement. A stack with an electrode of pure Fe, Co or Ni has collinear spin, and any other has no spin, even if it's magnetic. A barrier is the distance from the Fermi level to the film's band edge, extrapolated to its outermost cations along the straight line of the electrostatic potential at its middle's atoms, whose slope is the field. In a polar (001) fluorite that line is fitted with a tail from each face, which falls to 31% a plane, so its field is the one that the middle would have without the faces' distortions. A cubic electrode on a perovskite starts from one registry in both polarities, and otherwise each polarity has its own lowest interfaces. A change in their bonding can outweigh the imperfect screening, and reverse the sign. The barriers' changes on switching also miss our mark. Eight are a mean of 0.7 eV (130%) from measured ones, which is worse than guessing no change. SrRuO₃'s screening length on BaTiO₃ is 2.1 and 3.4 times two measured ones. An electrode twice as thick moved two stacks' changes by 0.05 eV (14 and 10%). Faces of nearly the same energy can have very different barriers, and the search can miss a lower one. Between HfO₂, Hf₀.₅Zr₀.₅O₂ and ZrO₂ on one electrode, beyond the usual shift between those films, 30% of the barriers differed by over 0.25 eV (14% of their mean), and the worst by 2.5 eV, which can reverse the change on switching. So such a difference may come from the face that was found, and not from the film or electrode."], "members": [{"member": "HfO₂", "note": "Its cell has 45 Å², with an electrode strained by up to 7%. The film is reconstructed at the face that the polarisation points away from, which can move a barrier by several tenths of an eV.", "r²SCAN+rVV10": 3.27, "PBEsol": 2.84, "LDA": 2.85, "RPBE": 2.95}, {"member": "ZrO₂", "note": "Its cell has 46 Å², with an electrode strained by up to 6%. The film is reconstructed at the face that the polarisation points away from, which can move a barrier by several tenths of an eV.", "r²SCAN+rVV10": 2.73, "PBEsol": 2.38, "LDA": 2.36, "RPBE": 2.46}], "agreement": {"margin": 0.3, "all methods": {"on_each_member's_sign": {"agree": 2, "disagree": 0}, "on_each_pair's_order": {"agree": 1, "disagree": 0}}, "PBEsol against r²SCAN+rVV10": {"on_each_member's_sign": {"agree": 2, "disagree": 0}, "on_each_pair's_order": {"agree": 1, "disagree": 0}, "mean_difference": -0.39, "mean_absolute_difference_as_percent_of_the_mean_size": 13.0, "mean_absolute_difference_in_changes_between_members_as_percent_of_their_mean_size": 14.8}, "LDA against r²SCAN+rVV10": {"on_each_member's_sign": {"agree": 2, "disagree": 0}, "on_each_pair's_order": {"agree": 1, "disagree": 0}, "mean_difference": -0.395, "mean_absolute_difference_as_percent_of_the_mean_size": 13.2, "mean_absolute_difference_in_changes_between_members_as_percent_of_their_mean_size": 9.3}, "RPBE against r²SCAN+rVV10": {"on_each_member's_sign": {"agree": 2, "disagree": 0}, "on_each_pair's_order": {"agree": 1, "disagree": 0}, "mean_difference": -0.295, "mean_absolute_difference_as_percent_of_the_mean_size": 9.8, "mean_absolute_difference_in_changes_between_members_as_percent_of_their_mean_size": 9.3}}}]}